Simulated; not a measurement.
{"formula": "Ba2MgUS6", "space_group": "P2_1/c", "property": "spin–orbit splittings at the band edges", "method": {"name": "r²SCAN with spin–orbit coupling", "program": "dft", "known_error": "In our tests on 11 semiconductors with no atom heavier than tellurium, r²SCAN's split-off energies were typically 5% under the measured ones (in Carrier and Wei, arXiv:cond-mat/0403409), while its gaps are usually too narrow, and its spin splittings have had only one test against measurement (Sakano et al., arXiv:1205.3005)."}, "notes": ["The bands, and so the gap, were made self-consistent with spin–orbit coupling, with no atom moved.", "The crystal has an inversion, which with time reversal keeps every level twofold, so no band's spins are split.", "Coordinates of k are in the reciprocal axes of the conventional cell.", "The remaining notes are on the crystal's structure and ground state.", "With spin–orbit coupling a gap in r²SCAN+rVV10 is usually too narrow, so it needn't be nearer the real one than the gap without."], "caution": "The crystal's structure or ground state is in some doubt; see the notes after the results.", "values": {"r²SCAN_gap_without_the_coupling_eV": 1.04, "r²SCAN_gap_with_the_coupling_eV": 0.87, "valence_top_at": "zone-boundary point k = (0.5, 0.5, −0.5)", "conduction_bottom_at": "zone-boundary point k = (0.5, 0.5, −0.5)", "valence_spin_splitting_meV": 0, "valence_spin_splitting_coefficient_α_eV_Å": 0, "conduction_spin_splitting_meV": 0, "conduction_spin_splitting_coefficient_α_eV_Å": 0}, "structure": {"cell": {"a": 7.067, "b": 7.105, "c": 12.247, "beta": 125.08}, "sites": [["Ba", "4e", 0.2395, 0.0425, 0.7482], ["Mg", "2a", 0, 0, 0], ["U", "2d", 0.5, 0, 0.5], ["S", "4e", 0.1824, 0.2119, 0.4672], ["S", "4e", 0.2576, 0.7139, 0.4685], ["S", "4e", 0.3134, 0.0041, 0.2511]], "relaxed_in": "r²SCAN+rVV10", "starting_structure": "a calculated one from the Alexandria database"}, "ground_state": {"method": "r²SCAN+rVV10", "program": "dft", "energy_above_hull_meV_per_atom": 0, "magnetic_order": "none"}, "notes_on_the_results": {"notes": ["Without the coupling, neither edge is a threefold level that lies clear of the other bands, so no split-off energy is given.", "The remaining notes are on the crystal's structure and ground state.", "At its size, the gap in r²SCAN+rVV10 is typically 20 to 40% too narrow, by our tests, and can be under half the real one."]}, "run_times": {"this_property": ["r²SCAN single point (20 atoms, 24 k-points): 30 s on 4 vCPUs (Intel Xeon).", "r²SCAN single point (20 atoms, 72 k-points): 13 s on 16 vCPUs (Intel Xeon).", "r²SCAN single point with band energies, 2 runs (20 atoms, 24 k-points): 20 s (bands at 25 k-points) and 28 s (bands at 53 k-points) on 16 vCPUs (Intel Xeon).", "r²SCAN+SOC single point with band energies (20 atoms, 24 k-points, with a search for the band edges over many further k-points): 16 s on 16 vCPUs (AMD EPYC).", "Together these used 23 vCPU-minutes."]}}